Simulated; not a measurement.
{"step": "SiH2N(C(CH3)(NCH3))(CH3)* → Me-amd* + SiH2*", "abbreviations": {"Me-amd": "N,N'-dimethylacetamidinate, C4H9N2"}, "face": "Ni(111)", "about": "Part of a network of reactions for the thermal atomic layer deposition of Ni on itself. The slab was cut from the crystal at rev-vdW-DF2's lattice (a = 3.497 Å), and is 6.1 Å thick, with its lowest 50% of atoms held. It's a magnet in rev-vdW-DF2, with up to 0.7 μB on an atom, and the learned potentials that proposed its structures take no spin. In rev-vdW-DF2's tests of this slab with Cl, CO and an adatom, a finer k-mesh than the energies' moved an energy of adsorption by up to 0.01 eV (0.8%), a wider cell (where the site was the same) by 0.007 eV (0.4%), and more held layers by 0.01 eV (0.6%), where the percentages are of those energies' mean size. r²SCAN+rVV10 makes the clean slab a stronger magnet than rev-vdW-DF2 does (0.81 μB an atom against 0.65), and can stand apart on it: counted from CH₄ and H₂, it puts a C atom 0.48 eV higher, against at most 0.13 on the pure metals without spin.", "method": "Plane-wave PAW DFT in our DFT code. rev-vdW-DF2 made the structures and vibrations, from starts that learned potentials proposed, and r²SCAN+rVV10, optB88-vdW and RPBE are single points on those structures. optB88-vdW is close kin to rev-vdW-DF2, so their agreement shows little, and RPBE has no dispersion, so it binds large fragments too weakly. A star marks what is adsorbed. Each fragment is alone in its cell on a clean face, where a film that grows is crowded and rough. Energies are electronic, with no zero-point energy unless they say so. The slab is Ni64, with its lowest 32 atoms held, in a cell of 0.85 nm² by 25 Å, with a dipole correction. Its k-mesh is 2×2 shifted for structures and 3×3 shifted for energies, which are extrapolated from a Gaussian smearing of 0.2 eV. Each energy had a search for lower electronic states. rev-vdW-DF2's also tested for a magnet, and the other methods have spin only where it found one. Wavenumbers are with the slab held still, so by the reduced mass the stretch of a bond to one of its atoms is too low, by up to about half where that atom is much the lighter. Reactants and products are each at their lowest found, and apart, from runs that aren't among those timed here. Atoms count as bonded within 1.22 times the sum of their covalent radii plus 0.1 Å, and hollows of different stacking aren't told apart.", "search": "The learned potential PET-MAD began 18 scans and 40 guesses with the bonds half made, and refined the lowest, which it also tried at 24 other places. Another learned potential climbed from 32 copies of the lowest tops. DFT tried 2 of the lowest paths, and a lower one may exist. Moves between sites and conformers are taken to be faster than the step. One calculator jumped between all these structures, which is the likely cause of any warning on its trajectory's energy.", "known_errors": ["Against 15 barriers of small molecules on Ru, Rh, Ir and NiAl, derived from measurements (three are those of functionals that match molecular beams, one of them RPBE), the mean absolute error was 0.41 eV (46% of the mean size) in rev-vdW-DF2, 0.50 (55%) in r²SCAN+rVV10, 0.35 (39%) in optB88-vdW and 0.16 (18%) in RPBE. On average rev-vdW-DF2 put the 7 from the gas 0.56 eV (77%) too low, the 5 splittings on the surface 0.29 eV (31%) too low and the 3 recombinations 0.28 eV (22%) too high. In rev-vdW-DF2, 29 differences between them of over 0.2 eV (0.87 on average) were 58% off, and 86% had the right sign. So rev-vdW-DF2 missed our pass mark (0.2 eV and 25%, with differences under 50% off and 85% right in sign). RPBE met it. Trends between faces are barely tested. No measured case had a halogen, a precursor or a large ligand, or was on Mo or a silicide.", "A random 162 steps were searched again on PET-MAD alone, about three times as hard and from another seed. In rev-vdW-DF2 its top was over 0.1 eV lower (about 14% of a typical barrier) in 24, and that much higher in 11. Only 10 of the lower ones were converged saddles that lead to the products, and those were at most 0.5 eV lower.", "As a test of the program alone, VASP made r²SCAN+rVV10 single points on the same structures for 1099 steps of smaller fragments without spin. Its barriers differed from our DFT code's by a mean 0.004 eV (0.6% of their mean size), and by at most 0.03."], "outcome": "The top is a saddle that was converged on DFT's forces, with a negative curvature along its mode. DFT relaxations from its two sides gave the structures before and after it. Those could stop at 0.05 eV/Å, so either may be a shelf and no true minimum.", "top_above_the_reactants_eV": {"rev-vdW-DF2": 0.32, "r²SCAN+rVV10": 0.35, "optB88-vdW": 0.33, "RPBE": 0.33, "range": "0.03 eV, 9% of their mean size (0.03 eV without RPBE)"}, "reaction_energy_eV": {"rev-vdW-DF2": 0.02, "r²SCAN+rVV10": -0.04, "optB88-vdW": 0.06, "RPBE": 0.03, "range": "0.10 eV, of values near zero (0.10 eV without RPBE)", "signs": "differ"}, "rates": {"about": "By transition-state theory, at kT/h over the highest in free energy of the top and the two sides, with no tunnelling, diffusion or count of equivalent paths. Where two fragments meet, a constant is per site, and is to be multiplied by both coverages. The adsorbate's atoms vibrate harmonically on a rigid slab, with imaginary modes and those under 50 cm⁻¹ raised to that, which understates the entropy of what is loosely bound.", "°C": [200, 300, 400], "forward": {"rev-vdW-DF2_zero_point_change_to_the_top_eV": -0.05, "rev-vdW-DF2_prefactor_over_the_top_at_300_°C_per_s": "9.8e+12", "log10_rate_constant_per_s": {"rev-vdW-DF2": [10.0, 10.6, 11.0], "r²SCAN+rVV10": [9.8, 10.4, 10.8], "optB88-vdW": [10.0, 10.6, 11.0], "RPBE": [10.0, 10.5, 10.9], "range": [0.2, 0.2, 0.2], "range_without_RPBE": [0.2, 0.2, 0.2]}}, "backward": {"rev-vdW-DF2_zero_point_change_to_the_top_eV": 0.01, "rev-vdW-DF2_prefactor_over_the_top_at_300_°C_per_s": "2.6e+12", "log10_rate_constant_per_s": {"rev-vdW-DF2": [9.1, 9.7, 10.1], "r²SCAN+rVV10": [8.1, 8.9, 9.4], "optB88-vdW": [9.4, 9.9, 10.3], "RPBE": [9.1, 9.6, 10.0], "range": [1.3, 1.0, 0.9], "range_without_RPBE": [1.3, 1.0, 0.9]}}}, "in_rev-vdW-DF2": {"apart": {"SiH2N(C(CH3)(NCH3))(CH3)*": "N to 1 Ni (×2); Si to 3 Ni; H to 1 Ni", "Me-amd*": "N to 1 Ni; N to 2 Ni", "SiH2*": "Si to 3 Ni; H to 1 Ni"}, "along_the_path": {"before": {"eV_against_the_top_on_the_structures_mesh": -0.32, "parting_N11–Si16_Å": 1.89, "bonded": "N to 1 Ni (×2); Si to 3 Ni; H to 1 Ni"}, "top": {"eV_against_the_top_on_the_structures_mesh": 0.0, "parting_N11–Si16_Å": 2.55, "bonded": "N to 1 Ni (×2); Si to 3 Ni; H to 1 Ni"}, "after": {"eV_against_the_top_on_the_structures_mesh": -0.09, "parting_N11–Si16_Å": 3.32, "bonded": "N to 1 Ni (×2); Si to 3 Ni; H to 1 Ni"}}, "at_the_top": {"bonds_to_the_slab_Å": {"N5–Ni(s)": [1.93], "N11–Ni(s)": [1.96], "Si16–Ni(s)": [2.16, 2.19, 2.34], "H17–Ni(s)": [1.57]}, "own_bonds_Å": {"C1–N5": 1.47, "N5–C6": 1.32, "C6–C7": 1.51, "C6–N11": 1.36, "N11–C12": 1.47, "Si16–H17": 1.73, "Si16–H18": 1.5}, "bader_charge_e": 0.02, "bader_charges_e": {"C1": 0.32, "N5": -1.09, "C6": 1.0, "C7": 0.01, "N11": -1.09, "C12": 0.31, "Si16": 1.47}, "work_function_eV": {"clean": 5.33, "with_it": 3.74}, "d_band_centre_of_the_bonded_atoms_when_clean_eV": -1.46, "moment_of_the_cell_μB": {"clean": 41.45, "with_it": 40.13}, "largest_move_of_a_slab_atom_Å": 0.18, "wavenumbers_cm-1": "145i 54 79 99 106 124 169 200 218 235 250 258 292 358 365 435 446 511 522 546 581 609 803 917 950 1001 1016 1067 1079 1094 1122 1128 1327 1352 1369 1395 1406 1414 1422 1425 1439 1458 1499 1593 2080 2876 2885 2927 2942 2947 2955 2966 3011 3077", "structure_Å": "C1 0.00 0.00 2.84; H2 0.78 -0.73 3.12; H3 -0.55 0.32 3.74; H4 -0.72 -0.53 2.19; N5 0.55 1.14 2.10; C6 1.15 2.11 2.77; C7 1.43 1.98 4.25; H8 1.28 0.96 4.61; H9 0.78 2.66 4.84; H10 2.47 2.26 4.46; N11 1.51 3.26 2.14; C12 2.33 4.21 2.88; H13 3.36 3.84 3.03; H14 2.41 5.14 2.29; H15 1.89 4.48 3.86; Si16 -0.61 4.61 1.66; H17 -1.26 3.01 1.56; H18 -0.69 4.79 3.15; Ni(s) 0.39 1.10 0.17; Ni(s) 1.60 3.31 0.18; Ni(s) -0.97 3.20 0.03; Ni(s) -2.10 5.44 0.07; Ni(s) 0.40 5.50 -0.03"}}, "run_times": ["a search for a fragment's poses with the learned potential PET-MAD (82 atoms): 1,000 s on 16 vCPUs (Intel Xeon).", "a search for a step's saddles with the learned potential PET-MAD (82 atoms): 2,087 s on 16 vCPUs (AMD EPYC).", "rev-vdW-DF2 search for a saddle and its ends in our DFT code, with the learned potential PET-MAD choosing the steps (82 atoms): 808 s on 16 vCPUs (AMD EPYC).", "rev-vdW-DF2 relaxation of a slab in our DFT code (64 atoms): 78 s on 16 vCPUs (AMD EPYC).", "rev-vdW-DF2 single point on a slab in our DFT code, with a search for lower electronic states, 3 runs (64 to 82 atoms): 123 to 237 s each on 16 vCPUs (AMD EPYC).", "r²SCAN+rVV10 single point on a slab in our DFT code, with a search for lower electronic states, 2 runs (64 to 82 atoms): 859 to 903 s each on 16 vCPUs (AMD EPYC, Intel Xeon).", "optB88-vdW single point on a slab in our DFT code, with a search for lower electronic states, 2 runs (64 to 82 atoms): 247 to 463 s each on 16 vCPUs (AMD EPYC, Intel Xeon).", "RPBE single point on a slab in our DFT code, with a search for lower electronic states, 2 runs (64 to 82 atoms): 136 to 187 s each on 16 vCPUs (AMD EPYC, Intel Xeon).", "searches for saddles and their ends with a learned potential, and not DFT (82 atoms): 27 s on one shared H100.", "rev-vdW-DF2 force constants of an adsorbate by finite differences in our DFT code, 3 runs (82 atoms): 885 to 2,126 s each on 16 vCPUs (AMD EPYC, Intel Xeon)."]}